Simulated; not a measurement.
{"formula": "MgZnS2", "space_group": "Pmc2_1", "property": "Seebeck coefficient against doping and temperature", "of": {"carriers": "electrons"}, "method": {"name": "Boltzmann equation at a constant relaxation time, on HSE06's bands with spin–orbit coupling, as our own script fitted them to its levels and r²SCAN's", "program": "The DFT code and BoltzTraP2 26.3.1", "known_error": "In our only tests with gaps over 1 eV in r²SCAN, on three oxides and TiCoSb, whose gaps reach 2.2 eV, it fell short of all 14 measured coefficients, typically by a third."}, "notes": ["BoltzTraP2 interpolated the bands from 136 k-points that symmetry leaves distinct, and misses further points near the edges by about 1 meV.", "Each mass is that of one parabolic band with as many electrons and the same conductivity or Seebeck coefficient.", "The values without an axis are for grains of all orientations side by side.", "While one sign of carrier conducts, the coefficient depends on how the relaxation time changes with energy, and not on its length. The second set of values has scattering in proportion to the density of states, which in doped crystals missed measurements by more, nearly always falling short, and sometimes had the wrong sign.", "The highest power factor is sought among the dopings of 10¹⁷ to 10²¹ per cm³ that give the coefficient the carriers' own sign, and leave the Fermi level within 0.5 eV of the gap.", "Doping only moves the Fermi level in the static crystal's bands, which is crude at 10²¹ per cm³. Phonon drag and polarons are left out, and whether the crystal can be so doped or so heated isn't calculated.", "The remaining notes are on the crystal's structure and ground state.", "The gap in r²SCAN is typically 20 to 30% too narrow, by our tests."], "caution": "Some of these results are doubtful; see the notes after them.", "values": {"net_doping_per_cm3": [1e+18, 1e+19, 1e+20, 1e+21], "seebeck_coefficient_microvolt_per_K": {"300 K": [-310, -133, -35, null], "600 K": [-400, -210, -69, null], "900 K": [-454, -261, -100, null]}, "seebeck_coefficient_with_scattering_by_density_of_states_microvolt_per_K": {"300 K": [-262, -96, -17, null], "600 K": [-350, -164, -37, null], "900 K": [-401, -209, -57, null]}, "seebeck_coefficient_by_axis_microvolt_per_K": {"a": {"300 K": [-311, -134, -36, null], "600 K": [-401, -211, -70, null], "900 K": [-456, -263, -103, null]}, "b": {"300 K": [-310, -133, -35, null], "600 K": [-400, -210, -69, null], "900 K": [-454, -260, -100, null]}, "c": {"300 K": [-310, -133, -34, null], "600 K": [-400, -210, -68, null], "900 K": [-453, -259, -97, null]}}, "conductivity_over_relaxation_time_1e18_per_ohm_m_s": {"300 K": [0.12, 1.1, 9.8, null], "600 K": [0.11, 1.1, 9.7, null], "900 K": [0.11, 1.0, 9.4, null]}, "conductivity_over_relaxation_time_by_axis_1e18_per_ohm_m_s": {"a": {"300 K": [0.13, 1.3, 11, null], "600 K": [0.12, 1.2, 11, null], "900 K": [0.12, 1.2, 11, null]}, "b": {"300 K": [0.11, 1.0, 9.0, null], "600 K": [0.1, 1.0, 8.9, null], "900 K": [0.097, 0.96, 8.6, null]}, "c": {"300 K": [0.11, 1.1, 9.3, null], "600 K": [0.11, 1.0, 9.1, null], "900 K": [0.1, 0.99, 8.8, null]}}, "fermi_level_above_the_conduction_band_bottom_eV": {"300 K": [-0.02, 0.06, 0.3, null], "600 K": [-0.11, 0.03, 0.29, null], "900 K": [-0.21, -0.02, 0.28, null]}, "conductivity_mass_in_electron_masses": {"300 K": [0.24, 0.25, 0.29, null], "600 K": [0.26, 0.26, 0.29, null], "900 K": [0.27, 0.27, 0.3, null]}, "seebeck_mass_in_electron_masses": {"300 K": [0.24, 0.24, 0.25, null], "600 K": [0.24, 0.24, 0.25, null], "900 K": [0.25, 0.25, 0.26, null]}, "highest_power_factor_over_relaxation_time_1e10_W_per_m_K2_s": {"300 K": 2.0, "600 K": 5.5, "900 K": 9.9}, "doping_at_that_power_factor_per_cm3": {"300 K": 1e+19, "600 K": 3e+19, "900 K": 5e+19}, "seebeck_coefficient_at_that_power_factor_microvolt_per_K": {"300 K": -131, "600 K": -136, "900 K": -136}, "gap_of_these_bands_eV": 3.86}, "structure": {"cell": {"a": 3.906, "b": 6.795, "c": 6.368}, "sites": [["Mg", "2a", 0, 0.1708, 0], ["Zn", "2b", 0.5, 0.336, 0.5], ["S", "2a", 0, 0.1737, 0.3853], ["S", "2b", 0.5, 0.3434, 0.8679]], "relaxed_in": "r²SCAN", "starting_structure": "a calculated one from the Alexandria database"}, "ground_state": {"method": "r²SCAN", "program": "dft", "energy_above_hull_meV_per_atom": 26, "magnetic_order": "none"}, "notes_on_the_results": {"notes": ["The bands are r²SCAN's, corrected by a fit to HSE06's own levels at 46 k-points. Near the edges the fit misses a point that is left out of it by about 1 meV, on average.", "The bands have a gap of 3.86 eV, against a gap of 3.29 eV in r²SCAN with spin–orbit coupling.", "Within 0.3 eV of their bottom, the conduction bands have minima at Γ (one valley).", "A null Seebeck coefficient at one doping is where the Fermi level would lie over 0.5 eV beyond the gap, which wasn't calculated."]}, "run_times": {"this_property": ["r²SCAN+SOC single point with band energies, 3 runs (8 atoms, 54 k-points): from 11 s (bands at 52 k-points) to 20 s (bands at 71 k-points) on 16 vCPUs (AMD EPYC), summing to 42 s.", "r²SCAN+SOC single point with band energies (8 atoms, 54 k-points, bands at 12 k-points): 16 s on 4 vCPUs (AMD EPYC).", "Gaussian-process model of a hybrid's correction to the bands, 3 runs: 1 to 3 s each on 4 vCPUs (Intel Xeon), summing to 6 s.", "HSE06+SOC single point with band energies, 2 runs (8 atoms, 45 k-points, light settings): 68 s (bands at 15 k-points) and 83 s (bands at 19 k-points) on 16 vCPUs (AMD EPYC).", "BoltzTraP2, band interpolation and Boltzmann transport (8 atoms, 18 bands, 136 irreducible k-points): 7 s on 4 vCPUs (Intel Xeon).", "BoltzTraP2, band interpolation and search for valleys (8 atoms, 18 bands, 136 irreducible k-points): 3 s on 4 vCPUs (Intel Xeon).", "Together these used 54 vCPU-minutes."]}}